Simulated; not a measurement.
{"formula": "RbPbPS4", "space_group": "P2_12_12_1", "property": "refractive index and optical absorption", "method": {"name": "r²SCAN+rVV10 by independent particles, moved to HSE06's gap, without excitons, local fields, phonons or spin–orbit coupling", "program": "dft", "known_error": "In our tests on 54 crystals with direct gaps over 1.2 eV, it missed the refractive index measured below the gap by 3% on average, while Abbe numbers were about a quarter too high, and absorption near the edge was often only half the measured."}, "notes": ["Local fields, which are strong in a molecule or a molecular ion, would lower the index most along its bonds, and can halve the birefringence. If p, d or f levels of Pb form a band edge, spin–orbit coupling mixes them, which can brighten a weak or forbidden transition, though not one that parity forbids, and can shrink the spread between polarisations.", "The onsets share the error of HSE06's gap. In our tests on 56 compounds of Tl, Pb or Bi, HSE06 without spin–orbit coupling missed the measured gap by 0.5 eV on average, and was usually too wide.", "Coordinates of k are in the reciprocal axes of the conventional cell.", "The remaining notes are on the crystal's structure and ground state.", "The gap in r²SCAN+rVV10 is typically 20 to 30% too narrow, by our tests.", "With spin–orbit coupling a gap in r²SCAN+rVV10 is usually too narrow, so it needn't be nearer the real one than the gap without."], "caution": "Some of these results are doubtful; see the notes after them.", "values": {"refractive_index_at_long_wavelengths": 2.31, "electronic_permittivity": 5.33, "refractive_index_at_589_nm": 2.43, "refractive_index_at_589_nm_by_polarisation": {"along a": 2.49, "along b": 2.43, "along c": 2.36}, "birefringence_at_long_wavelengths": 0.089, "birefringence_at_589_nm": 0.126, "abbe_number": 14, "onset_of_direct_absorption_at_1_per_μm_eV": 3.37, "onset_above_band_gap_eV": 0.16, "onset_of_direct_absorption_at_10_per_μm_eV": 3.83, "direct_absorption_at_589_nm_per_μm": 0, "efficiency_of_an_ideal_solar_cell_0.5_μm_thick_by_direct_absorption_percent": 1.7}, "structure": {"cell": {"a": 6.435, "b": 6.712, "c": 17.191}, "sites": [["Rb", "4a", 0.0114, 0.0045, 0.0423], ["Pb", "4a", 0.2117, 0.5262, 0.7302], ["P", "4a", 0.2191, 0.0114, 0.3476], ["S", "4a", 0.0438, 0.5062, 0.0866], ["S", "4a", 0.098, 0.7502, 0.8745], ["S", "4a", 0.1114, 0.2411, 0.8675], ["S", "4a", 0.1511, 0.0336, 0.2304]], "relaxed_in": "r²SCAN+rVV10", "starting_structure": "a measured one from the Crystallography Open Database"}, "ground_state": {"method": "r²SCAN+rVV10", "program": "dft", "energy_above_hull_meV_per_atom": 0, "magnetic_order": "none"}, "notes_on_the_results": {"notes": ["Every transition is moved up by 0.59 eV, which makes the least direct gap 3.32 eV, as in HSE06. The band gap in HSE06 is 3.21 eV, and without phonons nothing is absorbed between the two.", "The transition across r²SCAN+rVV10's least direct gap, at the zone-boundary point k = (0.5, 0, 0), is weak: its Kane energy 2|p|²/m is 0.02 eV, as a mean over polarisations (0.02 along a, 0.03 along b and 0.00 along c). Several states lie at each end, and the Kane energy is summed over those at one end. The first transition at that point whose mean Kane energy is 1 eV or more lies 0.33 eV higher.", "Some polarisation reaches 1 per μm at 3.35 eV, and at 3.80 eV all of them do, a spread of 0.45 eV. By axis, it is first reached at 3.35 eV along a, 3.39 eV along b and 3.80 eV along c.", "Up to 10 eV, the mean ε₂, smoothed, has peaks of 8.6 at 5.4 eV and 5.8 at 8.2 eV.", "Spin–orbit coupling, which is left out, narrows the least direct gap by 0.34 eV, and may move the onsets by as much. A solar cell's efficiency could be far from this one."]}, "run_times": {"this_property": ["HSE06 single point with band energies (28 atoms, 18 k-points, bands at 7 k-points): 72 s on 32 vCPUs (AMD EPYC).", "r²SCAN+rVV10 single point with independent-particle optics, 2 runs (28 atoms, 36 k-points): 40 s (1 k-point for the optics, 58 empty bands) and 6.8 min (133 empty bands) on 16 vCPUs (AMD EPYC).", "Together these used 2.6 vCPU-hours."]}}